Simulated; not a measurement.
{"series": "Responses to fields and strains: HfO2 with 4 Ti on cation sites, in a cell of 32 formula units, as a (111) film", "what_changes": "the strain", "about": "These values are gathered from the members' own records, and the series may have further members that aren't given here. A pair of members is compared in the methods that have both. The methods disagree on it if two put it in opposite orders, each by more than any stated margin, and it's otherwise too close to tell if one is within that margin. Signs are counted likewise. A percentage is null where the mean size is within the margin. Agreement between methods doesn't show that they're right.", "quantities": [{"quantity": "the polar phase's static permittivity normal to the film", "methods_and_checks": ["DFT, for one domain at 0 K, from structures that the learned potential PET-MAD proposed. Each functional has its own relaxations. Against measurements, the static permittivity of stress-free cells in r²SCAN+rVV10 had errors of −31 to +145% (8 values) in HfO2 and its alloys and −11 to +27% (6 values) in ZrO2 and its alloys."], "members": [{"member": "-2%", "r²SCAN+rVV10": 24.8, "r²SCAN": 25.9, "PBEsol": 26.4, "LDA": 24.5}, {"member": "0%", "r²SCAN+rVV10": 24.9, "r²SCAN": 25.9, "PBEsol": 26.4, "LDA": 24.5}, {"member": "2%", "r²SCAN+rVV10": 31.0, "r²SCAN": 36.3, "PBEsol": 33.8, "LDA": 26.0}], "agreement": {"margin": 0.3, "all methods": {"on_each_member's_sign": {"agree": 3, "disagree": 0}, "on_each_pair's_order": {"agree": 2, "disagree": 0, "too_close_to_tell": 1}}, "r²SCAN against r²SCAN+rVV10": {"on_each_member's_sign": {"agree": 3, "disagree": 0}, "on_each_pair's_order": {"agree": 2, "disagree": 0, "too_close_to_tell": 1}, "mean_difference": 2.47, "mean_absolute_difference_as_percent_of_the_mean_size": 9.2, "mean_absolute_difference_in_changes_between_members_as_percent_of_their_mean_size": 69.4}, "PBEsol against r²SCAN+rVV10": {"on_each_member's_sign": {"agree": 3, "disagree": 0}, "on_each_pair's_order": {"agree": 2, "disagree": 0, "too_close_to_tell": 1}, "mean_difference": 1.97, "mean_absolute_difference_as_percent_of_the_mean_size": 7.3, "mean_absolute_difference_in_changes_between_members_as_percent_of_their_mean_size": 21.0}, "LDA against r²SCAN+rVV10": {"on_each_member's_sign": {"agree": 3, "disagree": 0}, "on_each_pair's_order": {"agree": 2, "disagree": 0, "too_close_to_tell": 1}, "mean_difference": -1.9, "mean_absolute_difference_as_percent_of_the_mean_size": 7.1, "mean_absolute_difference_in_changes_between_members_as_percent_of_their_mean_size": 75.8}}}, {"quantity": "the polar phase's e33, in C/m²", "methods_and_checks": ["DFT, for one domain at 0 K, from structures that the learned potential PET-MAD proposed. Each functional has its own relaxations. Signs are for an axis along the polarisation, as counted from the fluorite structure. This quantity wasn't checked against measurements in HfO2 or ZrO2."], "members": [{"member": "-2%", "r²SCAN+rVV10": -1.77, "r²SCAN": -1.67, "PBEsol": -1.67, "LDA": -1.85}, {"member": "0%", "r²SCAN+rVV10": -1.88, "r²SCAN": -2.15, "PBEsol": -1.79, "LDA": -1.6}, {"member": "2%", "r²SCAN+rVV10": -3.5, "r²SCAN": -4.04, "PBEsol": -3.66, "LDA": -2.71}], "agreement": {"margin": 0.015, "all methods": {"on_each_member's_sign": {"agree": 3, "disagree": 0}, "on_each_pair's_order": {"agree": 2, "disagree": 1}}, "r²SCAN against r²SCAN+rVV10": {"on_each_member's_sign": {"agree": 3, "disagree": 0}, "on_each_pair's_order": {"agree": 3, "disagree": 0}, "mean_difference": -0.237, "mean_absolute_difference_as_percent_of_the_mean_size": 12.7, "mean_absolute_difference_in_changes_between_members_as_percent_of_their_mean_size": 37.0}, "PBEsol against r²SCAN+rVV10": {"on_each_member's_sign": {"agree": 3, "disagree": 0}, "on_each_pair's_order": {"agree": 3, "disagree": 0}, "mean_difference": 0.01, "mean_absolute_difference_as_percent_of_the_mean_size": 4.9, "mean_absolute_difference_in_changes_between_members_as_percent_of_their_mean_size": 15.0}, "LDA against r²SCAN+rVV10": {"on_each_member's_sign": {"agree": 3, "disagree": 0}, "on_each_pair's_order": {"agree": 2, "disagree": 1}, "mean_difference": 0.33, "mean_absolute_difference_as_percent_of_the_mean_size": 16.1, "mean_absolute_difference_in_changes_between_members_as_percent_of_their_mean_size": 50.3}}}, {"quantity": "the polar phase's d33 with its plane clamped, in pm/V", "methods_and_checks": ["DFT, for one domain at 0 K, from structures that the learned potential PET-MAD proposed. Each functional has its own relaxations. Signs are for an axis along the polarisation, as counted from the fluorite structure. This quantity wasn't checked against measurements in HfO2 or ZrO2."], "members": [{"member": "-2%", "r²SCAN+rVV10": -2.44, "r²SCAN": -3.14, "PBEsol": -2.37, "LDA": -1.87}, {"member": "0%", "r²SCAN+rVV10": -2.86, "r²SCAN": -4.26, "PBEsol": -2.75, "LDA": -1.49}, {"member": "2%", "r²SCAN+rVV10": -4.3, "r²SCAN": -6.58, "PBEsol": -4.28, "LDA": -1.8}], "agreement": {"margin": 0.05, "all methods": {"on_each_member's_sign": {"agree": 3, "disagree": 0}, "on_each_pair's_order": {"agree": 1, "disagree": 2}}, "r²SCAN against r²SCAN+rVV10": {"on_each_member's_sign": {"agree": 3, "disagree": 0}, "on_each_pair's_order": {"agree": 3, "disagree": 0}, "mean_difference": -1.46, "mean_absolute_difference_as_percent_of_the_mean_size": 45.6, "mean_absolute_difference_in_changes_between_members_as_percent_of_their_mean_size": 84.9}, "PBEsol against r²SCAN+rVV10": {"on_each_member's_sign": {"agree": 3, "disagree": 0}, "on_each_pair's_order": {"agree": 3, "disagree": 0}, "mean_difference": 0.0667, "mean_absolute_difference_as_percent_of_the_mean_size": 2.1, "mean_absolute_difference_in_changes_between_members_as_percent_of_their_mean_size": 4.8}, "LDA against r²SCAN+rVV10": {"on_each_member's_sign": {"agree": 3, "disagree": 0}, "on_each_pair's_order": {"agree": 1, "disagree": 2}, "mean_difference": 1.48, "mean_absolute_difference_as_percent_of_the_mean_size": 46.2, "mean_absolute_difference_in_changes_between_members_as_percent_of_their_mean_size": 103.8}}}, {"quantity": "the tetragonal phase's static permittivity normal to the film, with its fourfold axis at about 55° to the film's normal", "methods_and_checks": ["DFT, for one domain at 0 K, from structures that the learned potential PET-MAD proposed. Each functional has its own relaxations. Against measurements, the static permittivity of stress-free cells in r²SCAN+rVV10 had errors of −31 to +145% (8 values) in HfO2 and its alloys and −11 to +27% (6 values) in ZrO2 and its alloys."], "members": [{"member": "-2%", "note": "In every method the tetragonal cell has distorted with the cell's own period, and only 36 to 54% of the Hf and Zr that could have eight bonds keep them. That can halve its permittivity. The tetragonal phase's ions don't respond linearly to fields of ±1 MV/cm in r²SCAN+rVV10, so its linear values may hold only for much smaller ones. The tetragonal phase's atoms moved further after its cell was relaxed, which leaves a stress of 0.4 GPa in r²SCAN+rVV10.", "r²SCAN+rVV10": 27.8, "r²SCAN": 38.0, "PBEsol": 108.3, "LDA": 28.4}, {"member": "0%", "note": "In every method the tetragonal cell has distorted with the cell's own period, and only 32 to 43% of the Hf and Zr that could have eight bonds keep them. That can halve its permittivity.", "r²SCAN+rVV10": 30.6, "r²SCAN": 31.4, "PBEsol": 32.4, "LDA": 31.1}], "agreement": {"margin": 0.3, "all methods": {"on_each_member's_sign": {"agree": 2, "disagree": 0}, "on_each_pair's_order": {"agree": 0, "disagree": 1}}, "r²SCAN against r²SCAN+rVV10": {"on_each_member's_sign": {"agree": 2, "disagree": 0}, "on_each_pair's_order": {"agree": 0, "disagree": 1}, "mean_difference": 5.5, "mean_absolute_difference_as_percent_of_the_mean_size": 18.8, "mean_absolute_difference_in_changes_between_members_as_percent_of_their_mean_size": 335.7}, "PBEsol against r²SCAN+rVV10": {"on_each_member's_sign": {"agree": 2, "disagree": 0}, "on_each_pair's_order": {"agree": 0, "disagree": 1}, "mean_difference": 41.1, "mean_absolute_difference_as_percent_of_the_mean_size": 140.9, "mean_absolute_difference_in_changes_between_members_as_percent_of_their_mean_size": 2810.7}, "LDA against r²SCAN+rVV10": {"on_each_member's_sign": {"agree": 2, "disagree": 0}, "on_each_pair's_order": {"agree": 1, "disagree": 0}, "mean_difference": 0.55, "mean_absolute_difference_as_percent_of_the_mean_size": 1.9, "mean_absolute_difference_in_changes_between_members_as_percent_of_their_mean_size": 3.6}}}, {"quantity": "the monoclinic phase's static permittivity normal to the film, with its long axis (when stress-free) at about 55° to the film's normal, its twofold axis at about 55° to the film's normal and the normal within its acute angle", "methods_and_checks": ["DFT, for one domain at 0 K, from structures that the learned potential PET-MAD proposed. Each functional has its own relaxations. Against measurements, the static permittivity of stress-free cells in r²SCAN+rVV10 had errors of −31 to +145% (8 values) in HfO2 and its alloys and −11 to +27% (6 values) in ZrO2 and its alloys."], "members": [{"member": "-2%", "note": "In every method the monoclinic cell lies 26 to 30% of the way from the pure phase to the tetragonal phase, so its permittivity can be far from an undistorted one's.", "r²SCAN+rVV10": 27.8, "r²SCAN": 25.9, "PBEsol": 24.1, "LDA": 22.8}, {"member": "0%", "note": "In r²SCAN+rVV10 and r²SCAN the monoclinic cell lies 27% of the way from the pure phase to the polar phase, so its permittivity can be far from an undistorted one's.", "r²SCAN+rVV10": 24.7, "r²SCAN": 25.6, "PBEsol": 26.2, "LDA": 25.0}], "agreement": {"margin": 0.2, "all methods": {"on_each_member's_sign": {"agree": 2, "disagree": 0}, "on_each_pair's_order": {"agree": 0, "disagree": 1}}, "r²SCAN against r²SCAN+rVV10": {"on_each_member's_sign": {"agree": 2, "disagree": 0}, "on_each_pair's_order": {"agree": 1, "disagree": 0}, "mean_difference": -0.5, "mean_absolute_difference_as_percent_of_the_mean_size": 5.3, "mean_absolute_difference_in_changes_between_members_as_percent_of_their_mean_size": 90.3}, "PBEsol against r²SCAN+rVV10": {"on_each_member's_sign": {"agree": 2, "disagree": 0}, "on_each_pair's_order": {"agree": 0, "disagree": 1}, "mean_difference": -1.1, "mean_absolute_difference_as_percent_of_the_mean_size": 9.9, "mean_absolute_difference_in_changes_between_members_as_percent_of_their_mean_size": 167.7}, "LDA against r²SCAN+rVV10": {"on_each_member's_sign": {"agree": 2, "disagree": 0}, "on_each_pair's_order": {"agree": 0, "disagree": 1}, "mean_difference": -2.35, "mean_absolute_difference_as_percent_of_the_mean_size": 10.1, "mean_absolute_difference_in_changes_between_members_as_percent_of_their_mean_size": 171.0}}}]}